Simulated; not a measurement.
{"formula": "Sr5Ga2Al3Sn", "space_group": "P-6m2", "property": "relaxed structure and formation energy", "method": {"name": "r²SCAN", "program": "dft", "known_error": "On alloys and other crystals with few anions or none in our tests, it missed measured formation enthalpies by 0.05 eV per atom and volumes by 1.5% on average. Its competing phases and elements may have used any of our builds. Put on one zero, their energies agreed within 0.13 meV per atom in nine of ten, but about one magnetic run in fifty ended in another state."}, "notes": ["A learned potential took the relaxation's first steps, and DFT finished it. No distortion of lower symmetry was looked for, except any that an order of spins or orbitals brings, so the crystal may be unstable against one.", "The values with spin–orbit coupling rest on a further run, with no atom moved. All the others leave it out.", "The hull is built from a list of measured and predicted phases of these elements, in the same method. Most of those were relaxed by a learned potential and then loosely by DFT, which in a few left the potential's cell as it was.", "The states at the Fermi level are averaged over about 0.1 eV.", "A label such as Sr1 counts that element's sites, in the structure's order.", "Our list of phases has no other structure of this formula, so none was compared.", "r²SCAN puts grey tin, the reference for Sn, about 0.1 eV per atom too far below white tin, the metal (against the real difference in Mehl et al., arXiv:2010.07168). So a metal's formation energy can be about 0.1 eV too high for each Sn atom, as our fit to measured intermetallics also finds, with a wide scatter. That changes its energy above the hull only where elemental Sn is a competing phase."], "structure": {"cell": {"a": 5.759, "c": 10.737}, "sites": [["Sr", "1a", 0, 0, 0], ["Sr", "2h", "1/3", "2/3", 0.325], ["Sr", "2i", "2/3", "1/3", 0.1948], ["Ga", "2g", 0, 0, 0.3073], ["Al", "3k", 0.8289, 0.1711, 0.5], ["Sn", "1c", "1/3", "2/3", 0]], "relaxed_in": "r²SCAN", "before_relaxation": {"source": "a calculated one from the Open Quantum Materials Database", "space_group": "P-6m2", "cell": {"a": 5.792, "c": 10.73}, "sites": [["Sr", "1a", 0, 0, 0], ["Sr", "2h", "1/3", "2/3", 0.3263], ["Sr", "2i", "2/3", "1/3", 0.1954], ["Ga", "2g", 0, 0, 0.3053], ["Al", "3k", 0.8282, 0.1718, 0.5], ["Sn", "1c", "1/3", "2/3", 0]]}}, "values": {"formation_energy_eV_per_atom": -0.52, "energy_above_hull_meV_per_atom": 0, "cohesive_energy_eV_per_atom": 3.13, "band_gap_eV": 0.0, "states_at_fermi_level_per_eV_per_atom": 0.37, "unenhanced_sommerfeld_coefficient_mJ_per_K2_per_mol_of_atoms": 0.87, "density_g_per_cm3": 4.18, "volume_Å3_per_atom": 28.04, "magnetic_order": "none", "formation_energy_with_spin_orbit_eV_per_atom": -0.52, "band_gap_with_spin_orbit_eV": 0.0, "states_at_fermi_level_with_spin_orbit_per_eV_per_atom": 0.37, "dimensions_of_bonding": 3, "is_polar": false, "nearest_neighbours_Å": {"Ga–Al": 2.68, "Sr–Ga": 3.3, "Sr–Sn": 3.33}, "neighbours": {"Sr1": "2 Ga at 3.30 Å, 3 Sn at 3.33 Å and 6 Sr at 3.93 Å", "Sr2": "3 Ga at 3.33 Å, 6 Al at 3.44 Å, 1 Sn at 3.49 Å and 4 Sr (3 at 3.61 and 1 at 3.76 Å)", "Sr3": "3 Ga at 3.54 Å, 7 Sr (3 at 3.61, 3 at 3.93 and 1 at 4.18 Å), 3 Al at 3.65 Å and 3 Sn at 3.93 Å", "Ga": "3 Al at 2.68 Å and 7 Sr (1 at 3.30, 3 at 3.33 and 3 at 3.54 Å)", "Al": "2 Ga at 2.68 Å, 4 Al (2 at 2.80 and 2 at 2.96 Å) and 6 Sr (4 at 3.44 and 2 at 3.65 Å) [icosahedron]", "Sn": "11 Sr (3 at 3.33, 2 at 3.49 and 6 at 3.93 Å)"}, "lowest_mixture_of_other_formulas": [{"formula": "Sr3Ga2Al3", "space_group": "P6_3/mmc", "share_of_atoms": 0.727, "formation_energy_eV_per_atom": -0.426, "structure_is_by_analogy": true}, {"formula": "Sr2Sn", "space_group": "Pnma", "share_of_atoms": 0.273, "formation_energy_eV_per_atom": -0.753, "structure_is_from": "the Materials Project"}], "energy_above_that_mixture_meV_per_atom": -5}, "notes_on_the_results": {"notes": ["The formation energy is relative to fcc Sr (ferromagnetic in r²SCAN, unlike the real metal; the moments lower that metal by about 8 meV per Sr atom), α-Ga, fcc Al and grey Sn.", "The relaxed crystal is itself among the listed phases, one from OQMD.", "No moments survive from a start with parallel spins."]}, "run_times": {"relaxation_and_ground_state": ["The learned potential PET-MAD, first guess at the structure, which DFT may not use (11 atoms): 10 s on 4 vCPUs (AMD EPYC).", "r²SCAN single point, 4 runs (11 atoms): from 11 s (144 k-points, light settings) to 22 s (144 k-points, spin-polarised, light settings) on 4 vCPUs (AMD EPYC), summing to 73 s.", "r²SCAN relaxation (11 atoms, 196 k-points, 4 steps): 11 s on 16 vCPUs (AMD EPYC).", "r²SCAN single point with band energies (11 atoms, 196 k-points, bands at 76 k-points): 14 s on 16 vCPUs (AMD EPYC).", "r²SCAN single point with density of states (11 atoms, 75 k-points, 600-point k-mesh for the density of states): 24 s on 4 vCPUs (AMD EPYC).", "r²SCAN+SOC single point with density of states (11 atoms, 75 k-points, 600-point k-mesh for the density of states): 27 s on 16 vCPUs (AMD EPYC).", "Together these used 21 vCPU-minutes."]}}